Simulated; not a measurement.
{"formula": "AuInI4", "space_group": "I-4", "property": "band gap", "method": {"name": "HSE06, without phonons or spin–orbit coupling, but for the values that name the coupling", "program": "dft", "known_error": "In our tests on 31 oxides and halides of Zn, Cd, Ga, In, Ge, Sn or Sb, HSE06's gap was nearly always narrower than the measured one, by 0.55 eV on average."}, "notes": ["The change that spin–orbit coupling makes to the gap is from HSE06 made self-consistent with it."], "values": {"band_gap_eV": 2.38, "gap_type": "direct", "valence_top_at": "Γ", "conduction_bottom_at": "Γ", "least_direct_gap_eV": 2.38, "band_gap_with_spin_orbit_eV": 2.07, "least_direct_gap_with_spin_orbit_eV": 2.07}, "structure": {"cell": {"a": 6.203, "c": 12.136}, "sites": [["Au", "2a", 0, 0, 0], ["In", "2c", 0, 0.5, 0.25], ["I", "8g", 0.2762, 0.2574, 0.1236]], "relaxed_in": "r²SCAN+rVV10", "starting_structure": "a calculated one, made by putting other elements into a structure from the Materials Project or the Crystallography Open Database and relaxing it with the learned potential PET-OMat"}, "ground_state": {"method": "r²SCAN+rVV10", "program": "dft", "energy_above_hull_meV_per_atom": 55, "band_gap_eV": 1.77, "band_gap_with_spin_orbit_eV": 1.52, "magnetic_order": "none"}, "run_times": {"this_property": ["HSE06 single point with band energies (6 atoms, 4×4×4 k-mesh, bands at 2 k-points): 36 s on 16 vCPUs (AMD EPYC).", "HSE06 single point (6 atoms, 16 k-points): 5 s on 16 vCPUs (AMD EPYC).", "HSE06+SOC single point (6 atoms, 16 k-points): 87 s on 16 vCPUs (AMD EPYC).", "Together these used 34 vCPU-minutes."]}}